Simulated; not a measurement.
{"formula": "Sr2Bi2O5", "space_group": "Pnma", "property": "lattice thermal conductivity", "of": {"temperature_K": 600}, "method": {"name": "the phonons' Boltzmann equation with three-phonon, four-phonon and isotope scattering, and wave-like tunnelling between branches, on forces from r²SCAN", "program": "The DFT code, phono3py 4.13 and FourPhonon 1.3, with our own scripts for the force constants", "known_error": "In our test of r²SCAN near 300 K on 7 crystals with such strongly damped phonons, it was typically a factor of 1.4 from the measured value, and mostly too low."}, "notes": ["The crystal is taken as perfectly ordered, and any mixing of its elements on one kind of site, as in a solid solution, would usually lower the conductivity, and greatly if their masses differ widely.", "The conductivity is a mean over directions, for the perfect lattice as it is at 0 K, whether or not that survives to this temperature.", "The force constants were fitted to the forces in 40 randomly displaced supercells, with Born charges found by perturbation theory with r²SCAN.", "The strongest bonds set the cubic forces' share, which says little of a loosely held atom.", "The carriers' medians are weighted by the heat that each mode carries, and that of the free path needn't be the product of the other two. These medians follow whichever modes still carry the heat, so more scattering can raise them.", "Branches are counted from the lowest at each wavevector.", "The phonons' mesh has 147 wavevectors, and a listed mode's share of the heat is that of all its equivalent wavevectors together. The modes nearest Γ also stand for the longer waves that the mesh misses, so their shares, and those of the lowest frequencies, depend on the mesh.", "Tunnelling between branches is in the conductivity, and is left out of the shares of the heat and of the medians. Tunnelling isn't calculated again for any figure in grains, with one isotope or without four-phonon scattering.", "The grains' walls are taken to scatter every phonon.", "Wavevectors q are in the reciprocal axes of the conventional cell.", "The vibrations are calculated without spin–orbit coupling, which can shift them with such heavy atoms."], "caution": "Some of these results are doubtful; see the notes after them.", "values": {"conductivity_W_per_m_K": 1.6, "conductivity_by_axis_W_per_m_K": {"a": 1.1, "b": 1.8, "c": 2.0}, "isotopically_pure_conductivity_W_per_m_K": 1.6, "conductivity_in_100_nm_grains_W_per_m_K": 1.3, "lattice_thermal_diffusivity_mm2_per_s": 0.76, "isochoric_heat_capacity_MJ_per_m3_K": 2.09, "heat_carriers": {"median_free_path_nm": 20, "median_speed_km_per_s": 1.8, "median_lifetime_ps": 10, "percent_of_heat_capacity_that_carries_half_the_heat": 0.68}, "frequency_below_which_heat_is_carried_cm-1": {"50%": 36, "90%": 118}, "percent_of_heat_by_frequency_cm-1": {"0 to 25": 30, "25 to 50": 43, "50 to 75": 11, "75 to 100": 3, "100 to 125": 2, "125 to 150": 1, "150 to 175": 1, "175 to 200": 1, "200 to 225": 1, "225 to 250": 1, "over 250": 5}, "percent_of_heat_by_branch": {"1": 21, "2": 20, "3": 18, "4": 5, "5": 8, "6": 3, "7 to 108": 25}, "modes_that_carry_the_most_heat": [{"branch": 3, "at": "q = (0, 1/7, 0)", "equivalent_wavevectors": 2, "frequency_cm-1": 34, "speed_km_per_s": 4.0, "lifetime_ps": 19, "percent_of_heat": 4.0}, {"branch": 3, "at": "q = (0, 0, 1/7)", "equivalent_wavevectors": 2, "frequency_cm-1": 24, "speed_km_per_s": 3.7, "lifetime_ps": 28, "percent_of_heat": 3.7}, {"branch": 2, "at": "q = (1/3, 1/7, 1/7)", "equivalent_wavevectors": 8, "frequency_cm-1": 27, "speed_km_per_s": 2.2, "lifetime_ps": 20, "percent_of_heat": 3.7}, {"branch": 1, "at": "q = (1/3, 0, 0)", "equivalent_wavevectors": 2, "frequency_cm-1": 14, "speed_km_per_s": 1.7, "lifetime_ps": 74, "percent_of_heat": 3.1}, {"branch": 2, "at": "q = (0, 0, 1/7)", "equivalent_wavevectors": 2, "frequency_cm-1": 12, "speed_km_per_s": 2.0, "lifetime_ps": 80, "percent_of_heat": 3.1}, {"branch": 2, "at": "q = (0, 1/7, 1/7)", "equivalent_wavevectors": 4, "frequency_cm-1": 23, "speed_km_per_s": 2.4, "lifetime_ps": 26, "percent_of_heat": 3.0}, {"branch": 1, "at": "q = (0, 0, 1/7)", "equivalent_wavevectors": 2, "frequency_cm-1": 10, "speed_km_per_s": 1.7, "lifetime_ps": 94, "percent_of_heat": 2.7}, {"branch": 5, "at": "q = (1/3, 1/7, 1/7)", "equivalent_wavevectors": 8, "frequency_cm-1": 44, "speed_km_per_s": 3.0, "lifetime_ps": 7.4, "percent_of_heat": 2.5}], "heat_capacity_weighted_anharmonic_linewidth_percent_of_frequency": 6.8, "cubic_forces_at_classical_thermal_displacements_percent_of_harmonic": 27, "four_phonon_percent_of_heat_carrying_phonons_scattering": 12, "tunnelling_percent_of_conductivity": 22}, "structure": {"cell": {"a": 14.389, "b": 6.184, "c": 7.671}, "sites": [["Sr", "4c", 0.0533, 0.25, 0.1233], ["Sr", "4c", 0.0661, 0.25, 0.6267], ["Bi", "4c", 0.3089, 0.25, 0.3691], ["Bi", "4c", 0.3162, 0.25, 0.8837], ["O", "4c", 0.2582, 0.25, 0.6283], ["O", "8d", 0.0863, 0.5102, 0.3674], ["O", "8d", 0.0928, 0.511, 0.8821]], "relaxed_in": "r²SCAN", "starting_structure": "a calculated one from the Materials Project"}, "ground_state": {"method": "r²SCAN", "program": "dft", "energy_above_hull_meV_per_atom": 0, "magnetic_order": "none"}, "notes_on_the_results": {"notes": ["The conductivity would be 11% higher without four-phonon scattering, and unchanged in the relaxation-time approximation.", "Our own correction for the longest sound waves, which phono3py's mesh samples poorly, gives 13% of the conductivity.", "At 600 K its phonons are strongly damped. Heat then also shifts their frequencies, which is left out, and can change the value by a third or more.", "A separate calculation of its harmonic spectrum, by frozen waves, found no imaginary mode at its own wavevectors.", "The remaining notes are on the crystal's structure and ground state.", "Learned potentials relaxed some other structures of this formula and put them higher, and DFT didn't calculate them, so one may still be lower.", "Without spin–orbit coupling, a wide gap in r²SCAN of an oxide of Bi is typically within about 10% of the measured edge of absorption."]}, "run_times": {"this_property": ["Drawing of randomly displaced supercells: 3 s on 4 vCPUs (AMD EPYC).", "r²SCAN single point, 44 runs: from 13 s (108 atoms, 2 k-points) to 72 s (180 atoms, 4 k-points) on 16 vCPUs, summing to 20 min.", "r²SCAN DFPT permittivity and Born charges with their ground state (36 atoms, 24 k-points, further k-points of its own for the field's response): 96 s on 16 vCPUs (AMD EPYC).", "phono3py and FourPhonon, phonon Boltzmann transport with three-phonon scattering and randomly sampled four-phonon processes, after a fit of force constants to given forces (36 atoms, 147 three-phonon q-points): 9.2 min on 16 vCPUs (AMD EPYC).", "Together these used 8.3 vCPU-hours."]}}